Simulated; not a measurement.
{"formula": "NiInSn3", "space_group": "C2/m", "property": "Mössbauer parameters", "of": {"nucleus": "119Sn"}, "method": {"name": "r²SCAN", "program": "dft", "known_error": "In our tests its isomer shifts missed 27 measured ones by 0.12 mm/s on average, and its splittings were typically a quarter off, and too large for tin(II)."}, "notes": ["The parameters are for atoms at rest. Velocities are for the γ ray of 23.87 keV. The splitting has the sign of eQVzz, for the excited level's tabulated quadrupole moment Q of −132 mb (Stone, IAEA, INDC(NDS)-0833, 2021). A site's number counts its element's sites in the structure's order.", "The isomer shift is against CaSnO₃ or SnO₂, from the density at the nucleus by a straight line that is fitted to the measured shifts of 27 sites. How well it ranks similar crystals hasn't been tested.", "Spin–orbit coupling is left out, which can move the gradients at and beside In and Sn. In our tests it moved some heavy elements' by next to nothing, and Bi's in Bi₂Se₃ by over half.", "Where the asymmetry is near 1, the signs and Vzz's axis say little.", "The remaining notes are on the crystal's structure and ground state.", "r²SCAN puts grey tin, the reference for Sn, about 0.1 eV per atom too far below white tin, the metal (against the real difference in Mehl et al., arXiv:2010.07168). So a metal's formation energy can be about 0.1 eV too high for each Sn atom, as our fit to measured intermetallics also finds, with a wide scatter. That changes its energy above the hull only where elemental Sn is a competing phase."], "values": {"sites": {"Sn1": {"isomer_shift_mm_per_s": 2.53, "quadrupole_splitting_mm_per_s": 1.04, "Vzz_1e21_V_per_m2": -11.1, "asymmetry": 0.88, "Vzz_axis": "towards a neighbouring Ni"}, "Sn2": {"isomer_shift_mm_per_s": 2.44, "quadrupole_splitting_mm_per_s": 1.1, "Vzz_1e21_V_per_m2": -11.6, "asymmetry": 0.93, "Vzz_axis": "towards a neighbouring Ni"}}, "mean_isomer_shift_mm_per_s": 2.47}, "structure": {"cell": {"a": 10.623, "b": 8.33, "c": 6.525, "beta": 127.7}, "sites": [["Ni", "4i", 0.2426, 0, 0.3742], ["In", "4i", 0.452, 0, 0.2352], ["Sn", "4i", 0.0577, 0, 0.8341], ["Sn", "8j", 0.2379, 0.3014, 0.2667]], "relaxed_in": "r²SCAN", "starting_structure": "a calculated one from the Alexandria database"}, "ground_state": {"method": "r²SCAN", "program": "dft", "energy_above_hull_meV_per_atom": 138, "magnetic_order": "none"}, "notes_on_the_results": {"notes": ["By Löwdin's projections, Sn1's valence shell holds 1.60 s and 2.44 p electrons, of which the p orbital along the axis of Vzz holds 0.87 electrons, and the two across it 0.78 each on average; Sn2's valence shell holds 1.54 s and 2.48 p electrons, of which the p orbital along the axis of Vzz holds 0.89 electrons, and the two across it 0.80 each on average. These counts move charge from anions to cations, so they compare only between sites with like neighbours, and to about 0.03 electron. In our tests an imbalance of under 0.2 electron followed the gradient poorly. In a few test crystals an s electron was worth about +3.6 mm/s of shift, and a p electron −0.4."]}, "run_times": {"this_property": ["r²SCAN single point with electric field gradients, 2 runs (10 atoms): 31 s (800 k-points) and 68 s (1,872 k-points) on 16 vCPUs (Intel Xeon).", "r²SCAN single point (10 atoms, 360 k-points): 23 s on 16 vCPUs (Intel Xeon).", "Together these used 33 vCPU-minutes."]}}